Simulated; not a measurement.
{"material": "amorphous SiO₂/largely crystalline HfO₂ with an oxide layer of 50% Pm and 50% Zr, at 3.6×10¹⁴ cations/cm²", "family": "thinner and thicker dipole layers between amorphous silica and largely crystalline hafnia", "design": {"dopant": "Pm", "codopant": "Zr", "share": 50, "cations": 4}, "added_cations_1e14_per_cm2": {"Pm": 1.81, "Zr": 1.81}, "method": "Learned potentials made this structure. NEP89 quenched the two films, and PET-MAD relaxed them, and then, with every mass set to 25 u, melted the middle of the stack at 5000 K, held it at 3200 K for 4.5 ps, cooled it to 1400 K in 9 ps and then to 100 K, and relaxed it. r²SCAN in our DFT code at 500 eV (PAW, Γ point, dipole correction) then relaxed it for up to 12 steps, towards 0.12 eV/Å. Atoms tagged 0 stayed where the potentials put them, and those tagged 2 moved as one body. The undoped stacks' and crystalline oxides' values were calculated beforehand in our DFT code, with the same PAW files. A threshold shift is the vacuum step of a blank, which is the same stack with a layer of HfO₂, less this stack's. The learned potential is poor for open 4f shells, so it melted La in place of Pm, and only the DFT relaxation tells the two apart. There Pm is trivalent, with its 4f electrons held in the core, so their levels are left out of the gap. The blank's layer has as many cations as this one. What HSE06 adds to the blank is taken from a blank with eight. No cell was tested for whether bonds still join the silica to the hafnia.", "check_against_measurements": "At this dose the method failed its check. With La, Al and Y, mean shifts from the blank were 0.165 V off, where predicting no shift gives 0.166, though the three came out in the measured order. From the stack with no layer, which wasn't the check's zero, they were 0.05 V off. The measured values were interpolated or scaled from other doses, and the other elements and quantities are unchecked at this one. No measured shift was compared for Pm. No measured shift was compared for Zr.", "limits": "There is no silicon channel, gate metal or fixed charge, and the layer was put at the interface by hand. The potentials have no explicit long-range electrostatics. PET-MAD's energies favour large dipoles more than r²SCAN's do, so it probably exaggerates differences between layers. The slab's free faces can set its gap. The melt's height is fixed by an assumed volume for each oxide, which the added thickness mostly repeats.", "note": "This is one small glass. Its step scatters from glass to glass by 0.6 to 1.2 V, depending on the layer, so only the mean of many is a prediction. A state's shares are as our DFT code divides it among the atoms, and another division would give other shares.", "caution": "Some of these results are doubtful; see the notes after them.", "zero_of_the_shifts": "The blank only adds HfO₂ to HfO₂, which should shift nothing, yet its vacuum step lies 0.21 ± 0.05 V from that of the stack with no layer, for an unknown cause. So the zero of these shifts is unsure by about that much, and those from the blank were mostly more negative than the measured ones.", "threshold_shift_of_all_cells_V": {"mean": -0.258, "standard_error": 0.069, "cells": 127, "mean_from_the_stack_with_no_layer": -0.045}, "r2SCAN": {"vacuum_step_hafnia_less_silica_eV": -0.563, "slab_gap_eV": 4.467, "highest_filled_state_shares": {"Si": 0.0, "O": 0.95, "Hf": 0.05, "Pm": 0.0, "Zr": 0.0}, "lowest_empty_state_shares": {"Si": 0.0, "O": 0.39, "Hf": 0.59, "Pm": 0.0, "Zr": 0.02}, "threshold_shift_V": -1.129, "largest_force_left_eV_per_angstrom": 0.056, "dopants": {"Pm": {"effective_coordination_number": 5.72, "oxygen_bond_angstrom": 2.384, "share_of_its_oxygens_on_Si": 0.36, "share_of_its_oxygens_on_Hf": 0.82}, "Zr": {"effective_coordination_number": 4.81, "oxygen_bond_angstrom": 2.079, "share_of_its_oxygens_on_Si": 0.09, "share_of_its_oxygens_on_Hf": 0.91}}, "Si_O_Si_bridges": 43, "oxygens_on_one_Si": 10, "O_O_bonds": 0}, "structure_from_the_learned_potentials": {"cell_angstrom": [10.5, 10.5, 28.0], "elements": "Si Si O O O Si O Si Si O O Si O O Si O O O O O O Si O O Si Si Si Si O O O Si O O O O Si O Si O O O O O Si O O O Si O O Si O Si O O Si O O O Si O Si O O O O O Si O Si O Hf O Hf O O O O O O O O O Hf Hf Hf Hf O O O O O O O Hf Hf Hf O O O O O Hf Hf O O O O Hf O Hf O O O Hf O Hf Hf O Hf O O Hf O O O O Hf Hf Hf O Hf O O O O O Hf O Hf O O O O O O O Pm O O Zr Pm Zr O", "tags": "11010011101110000100101101000010011000100000001101111100010111110011101111111111112121212122211211222122222122221212212212121221212111212111122211111111111", "positions_angstrom": [[8.51, 5.901, 11.865], [5.769, 7.568, 9.484], [6.332, 1.3, 5.204], [4.406, 4.668, 12.505], [5.314, 8.679, 8.411], [4.929, 1.329, 6.057], [6.301, 0.279, 12.071], [8.139, 3.163, 10.39], [3.139, 0.741, 11.04], [9.841, 3.925, 6.931], [7.362, 6.493, 12.812], [7.63, 10.219, 12.843], [9.393, 2.142, 10.653], [1.359, 10.039, 5.45], [8.41, 9.022, 7.398], [3.289, 8.158, 5.631], [5.456, 6.79, 6.427], [8.141, 4.416, 11.4], [3.045, 9.826, 7.643], [9.927, 9.384, 6.969], [4.596, 6.627, 9.978], [8.284, 3.799, 7.392], [0.729, 3.621, 11.627], [8.19, 5.274, 15.38], [10.483, 0.13, 6.096], [3.06, 9.83, 13.894], [7.74, 1.018, 5.978], [6.879, 6.454, 7.122], [4.402, 2.863, 6.138], [0.426, 1.409, 6.966], [1.666, 1.342, 10.662], [3.821, 6.833, 6.41], [3.861, 0.31, 5.367], [1.683, 0.329, 17.855], [1.933, 5.46, 12.983], [8.003, 7.577, 6.793], [0.567, 2.962, 7.357], [3.082, 6.84, 7.888], [0.499, 2.48, 10.506], [7.867, 2.301, 6.965], [8.279, 9.181, 8.99], [9.19, 0.723, 5.224], [6.716, 6.516, 8.741], [3.444, 5.372, 5.783], [4.472, 10.071, 8.417], [1.948, 3.514, 6.783], [9.47, 3.158, 19.208], [3.909, 10.327, 9.916], [2.856, 9.693, 6.013], [2.772, 0.428, 15.082], [6.783, 2.312, 10.513], [3.497, 5.803, 9.108], [6.527, 8.236, 10.75], [0.567, 4.551, 12.947], [8.104, 3.951, 8.984], [0.556, 2.949, 8.975], [3.469, 4.04, 6.733], [2.92, 10.384, 12.381], [7.447, 10.14, 6.76], [7.167, 8.926, 13.709], [4.707, 3.509, 13.639], [4.266, 1.889, 11.228], [3.232, 5.665, 11.992], [3.799, 7.106, 12.452], [3.98, 4.497, 8.238], [5.157, 0.792, 7.591], [2.641, 5.406, 10.447], [8.597, 9.587, 11.636], [5.819, 1.777, 11.69], [7.414, 4.981, 6.697], [8.167, 8.532, 10.502], [8.858, 7.065, 10.725], [7.958, 6.545, 18.631], [7.063, 10.416, 16.412], [3.998, 6.991, 18.637], [1.253, 7.993, 16.878], [5.492, 6.661, 14.917], [5.345, 3.985, 15.045], [9.878, 5.681, 12.744], [0.897, 3.216, 17.138], [5.974, 7.726, 19.025], [9.237, 0.987, 17.945], [2.414, 9.635, 22.788], [4.183, 7.974, 16.909], [2.412, 2.951, 21.262], [2.049, 2.43, 15.294], [5.911, 8.2, 21.268], [6.31, 5.254, 16.145], [4.162, 6.797, 20.782], [5.84, 2.484, 18.962], [9.413, 9.631, 22.793], [7.662, 9.319, 20.975], [2.411, 1.575, 22.735], [2.573, 4.492, 15.734], [4.464, 9.084, 14.103], [4.164, 0.286, 22.36], [1.161, 9.882, 16.115], [8.78, 0.78, 15.768], [2.412, 6.825, 22.737], [0.662, 9.318, 20.972], [0.665, 6.798, 20.781], [8.368, 2.785, 16.368], [0.662, 4.068, 20.97], [5.912, 2.952, 21.262], [7.663, 0.284, 22.361], [2.41, 4.384, 22.789], [7.66, 6.799, 20.782], [2.223, 5.747, 18.484], [4.161, 1.548, 20.778], [7.663, 5.535, 22.361], [0.665, 1.547, 20.777], [9.412, 2.951, 21.262], [7.298, 4.704, 18.008], [5.914, 4.38, 22.791], [4.965, 10.204, 18.355], [4.162, 5.535, 22.363], [7.664, 1.547, 20.778], [5.625, 7.621, 13.263], [0.663, 5.534, 22.36], [9.413, 6.822, 22.735], [0.509, 1.758, 18.569], [4.163, 4.069, 20.974], [2.438, 8.141, 19.229], [9.412, 8.201, 21.266], [7.327, 7.32, 16.885], [4.165, 9.321, 20.971], [9.412, 1.571, 22.731], [3.32, 2.707, 13.802], [2.413, 8.201, 21.265], [4.168, 1.413, 18.623], [0.663, 0.286, 22.358], [2.489, 2.723, 19.172], [2.965, 4.114, 17.61], [9.389, 7.952, 19.151], [5.912, 9.629, 22.796], [9.785, 5.787, 17.834], [9.413, 4.382, 22.789], [3.591, 2.28, 16.88], [7.83, 2.601, 18.292], [8.381, 0.758, 13.78], [0.702, 7.151, 18.578], [5.913, 1.569, 22.729], [7.663, 4.069, 20.972], [5.91, 6.82, 22.737], [0.261, 6.098, 15.286], [5.942, 2.664, 13.013], [1.818, 8.83, 14.326], [0.418, 3.626, 14.277], [8.935, 7.452, 14.825], [4.646, 5.298, 17.588], [9.704, 9.432, 15.789], [9.931, 4.524, 16.113], [2.637, 6.774, 15.193], [5.943, 8.983, 17.173], [0.354, 1.21, 15.5]]}, "structure_after_r2SCAN": {"cell_angstrom": [10.5, 10.5, 28.0], "elements": "Si Si O O O Si O Si Si O O Si O O Si O O O O O O Si O O Si Si Si Si O O O Si O O O O Si O Si O O O O O Si O O O Si O O Si O Si O O Si O O O Si O Si O O O O O Si O Si O Hf O Hf O O O O O O O O O Hf Hf Hf Hf O O O O O O O Hf Hf Hf O O O O O Hf Hf O O O O Hf O Hf O O O Hf O Hf Hf O Hf O O Hf O O O O Hf Hf Hf O Hf O O O O O Hf O Hf O O O O O O O Pm O O Zr Pm Zr O", "tags": "11010011101110000100101101000010011000100000001101111100010111110011101111111111112121212122211211222122222122221212212212121221212111212111122211111111111", "positions_angstrom": [[8.48, 6.002, 11.874], [5.772, 7.568, 9.484], [6.332, 1.3, 5.204], [4.393, 4.821, 12.454], [5.314, 8.679, 8.411], [4.929, 1.329, 6.057], [6.226, 0.349, 12.039], [8.117, 3.252, 10.431], [3.13, 0.806, 11.005], [9.841, 3.925, 6.931], [7.386, 6.658, 12.844], [7.591, 10.347, 12.796], [9.392, 2.269, 10.724], [1.359, 10.039, 5.45], [8.41, 9.022, 7.398], [3.289, 8.158, 5.631], [5.456, 6.79, 6.427], [8.036, 4.538, 11.394], [3.045, 9.826, 7.643], [9.927, 9.384, 6.969], [4.619, 6.602, 9.968], [8.284, 3.799, 7.392], [0.8, 3.721, 11.597], [8.089, 5.453, 15.329], [10.483, 0.13, 6.096], [3.082, 9.976, 13.894], [7.74, 1.018, 5.978], [6.879, 6.454, 7.122], [4.402, 2.863, 6.138], [0.426, 1.409, 6.966], [1.634, 1.376, 10.676], [3.821, 6.833, 6.41], [3.861, 0.31, 5.367], [1.53, 0.502, 17.742], [1.924, 5.633, 12.967], [8.003, 7.577, 6.793], [0.567, 2.962, 7.357], [3.082, 6.84, 7.888], [0.5, 2.549, 10.526], [7.867, 2.301, 6.965], [8.279, 9.181, 8.99], [9.19, 0.723, 5.224], [6.716, 6.516, 8.741], [3.444, 5.372, 5.783], [4.472, 10.071, 8.417], [1.948, 3.514, 6.783], [9.392, 3.378, 19.095], [3.895, 10.36, 9.901], [2.856, 9.693, 6.013], [2.72, 0.599, 15.026], [6.772, 2.387, 10.534], [3.495, 5.811, 9.105], [6.498, 8.276, 10.749], [0.582, 4.679, 12.89], [8.104, 3.951, 8.984], [0.556, 2.949, 8.975], [3.469, 4.04, 6.733], [2.98, 10.469, 12.362], [7.447, 10.14, 6.76], [7.168, 9.06, 13.691], [4.627, 3.645, 13.59], [4.233, 1.982, 11.133], [3.215, 5.827, 11.965], [3.787, 7.283, 12.378], [3.98, 4.497, 8.238], [5.157, 0.792, 7.591], [2.599, 5.513, 10.435], [8.55, 9.699, 11.595], [5.761, 1.859, 11.668], [7.414, 4.981, 6.697], [8.139, 8.592, 10.508], [8.832, 7.138, 10.715], [7.84, 6.814, 18.524], [6.954, 10.596, 16.237], [3.895, 7.203, 18.531], [1.126, 8.162, 16.764], [5.438, 6.822, 14.862], [5.261, 4.129, 14.994], [9.879, 5.759, 12.658], [0.802, 3.407, 17.037], [5.866, 7.962, 18.851], [9.117, 1.191, 17.854], [2.318, 9.891, 22.676], [3.984, 8.1, 16.761], [2.315, 3.207, 21.15], [1.964, 2.594, 15.238], [5.815, 8.456, 21.156], [6.213, 5.408, 16.086], [4.066, 7.052, 20.67], [5.743, 2.69, 18.843], [9.317, 9.887, 22.68], [7.565, 9.574, 20.863], [2.315, 1.831, 22.622], [2.49, 4.689, 15.666], [4.513, 9.279, 14.155], [4.068, 0.542, 22.247], [1.063, 10.046, 16.001], [8.68, 0.966, 15.671], [2.316, 7.081, 22.625], [0.566, 9.574, 20.86], [0.569, 7.053, 20.669], [8.272, 2.984, 16.28], [0.566, 4.324, 20.857], [5.816, 3.208, 21.15], [7.567, 0.54, 22.248], [2.313, 4.639, 22.676], [7.564, 7.054, 20.669], [2.118, 5.959, 18.379], [4.065, 1.803, 20.666], [7.566, 5.791, 22.249], [0.568, 1.802, 20.664], [9.316, 3.207, 21.15], [7.216, 4.941, 17.944], [5.817, 4.636, 22.679], [4.842, 10.408, 18.104], [4.065, 5.791, 22.251], [7.567, 1.803, 20.665], [5.587, 7.782, 13.224], [0.567, 5.79, 22.248], [9.316, 7.078, 22.623], [0.406, 1.96, 18.47], [4.066, 4.325, 20.862], [2.338, 8.363, 19.115], [9.316, 8.457, 21.154], [7.245, 7.562, 16.74], [4.069, 9.577, 20.859], [9.316, 1.827, 22.618], [3.215, 2.892, 13.724], [2.317, 8.457, 21.153], [4.086, 1.607, 18.524], [0.567, 0.542, 22.246], [2.383, 2.928, 19.069], [2.878, 4.323, 17.532], [9.29, 8.187, 19.039], [5.815, 9.885, 22.684], [9.679, 6.02, 17.719], [9.317, 4.637, 22.677], [3.493, 2.478, 16.8], [7.746, 2.808, 18.209], [8.32, 0.948, 13.672], [0.596, 7.358, 18.487], [5.817, 1.825, 22.617], [7.567, 4.325, 20.86], [5.813, 7.076, 22.625], [0.145, 6.302, 15.173], [5.832, 2.736, 13.0], [1.83, 8.976, 14.264], [0.376, 3.791, 14.229], [8.772, 7.618, 14.852], [4.567, 5.481, 17.536], [9.601, 9.61, 15.674], [9.84, 4.718, 16.029], [2.418, 6.932, 15.182], [5.762, 9.166, 16.893], [0.268, 1.378, 15.403]]}, "notes_on_the_results": {"known_limit": "Where our DFT code holds a lanthanide's 4f shell in the core, it uses pslibrary's PAW files with an added f projector. That projector was set by agreement with VASP, so a repeat in VASP isn't wholly independent. "}, "run_times": ["melt and quench of 2 cells with the learned potential PET-MAD, 64 runs (155 atoms): 2,363 to 4,359 s each on 4 vCPUs (AMD EPYC, Intel Xeon).", "r²SCAN relaxation in our DFT code, 127 runs (155 atoms): 109 to 729 s each on 16 vCPUs (AMD EPYC, Intel Xeon).", "HSE06 single point in our DFT code, 4 runs (155 atoms): 402 to 594 s each on 16 vCPUs (AMD EPYC)."]}